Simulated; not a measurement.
{"formula": "Zr2InN", "space_group": "R-3m", "property": "Bader charges", "method": {"name": "r²SCAN, with Bader's analysis of the density", "program": "our DFT code", "known_error": "In our tests on over 100 crystals, our DFT code's and VASP's mean charges of an element differed by 0.01 e in the median, and by about 0.3 e at most, in perchlorates, where our DFT code's match a calculation with all the electrons."}, "notes": ["A Bader charge is not an oxidation state: in a salt it's usually smaller, and in an alloy it also counts how the atoms share the space.", "Our own script averages the atoms' charges, and gives any maximum of the density on a bond between two like atoms of a non-metal or metalloid to those atoms.", "Electrons between the atoms, as in an electride, count as an atom's unless the density has a maximum there."], "caution": "The crystal's structure or ground state is in some doubt; see the notes after the results.", "structure": {"cell": {"a": 3.283, "c": 22.471}, "sites": [["Zr", "6c", 0, 0, 0.2226], ["In", "3a", 0, 0, 0], ["N", "3b", 0, 0, 0.5]], "relaxed_in": "r²SCAN", "starting_structure": "a calculated one from the Alexandria database"}, "values": {"mean_charges_e": {"Zr": 1.48, "In": -0.98, "N": -1.98}, "mean_basin_volumes_Å3": {"Zr": 14.9, "In": 27.5, "N": 12.6}}, "ground_state": {"method": "r²SCAN", "program": "our DFT code", "energy_above_hull_meV_per_atom": 37, "magnetic_order": "none"}, "notes_on_the_results": {"notes": ["The remaining notes are on the crystal's structure and ground state.", "The crystal lies 37 meV per atom above another structure of this formula, one from the Materials Project in space group P6_3/mmc."]}, "run_times": {"this_property": ["Our DFT code, r²SCAN single point with Bader charges (4 atoms, 3,200 k-points): 20 s on 4 vCPUs (AMD EPYC)."]}}